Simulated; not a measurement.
{"formula": "Ti5Bi", "space_group": "Cmmm", "property": "relaxed structure and formation energy", "method": {"name": "r²SCAN", "program": "dft", "known_error": "On alloys and other crystals with few anions or none in our tests, it missed measured formation enthalpies by 0.05 eV per atom and volumes by 1.5% on average. Its competing phases and elements may have used any of our builds. Put on one zero, their energies agreed within 0.13 meV per atom in nine of ten, but about one magnetic run in fifty ended in another state."}, "notes": ["A learned potential took the relaxation's first steps, and DFT finished it. No distortion of lower symmetry was looked for, except any that an order of spins or orbitals brings, so the crystal may be unstable against one.", "The values with spin–orbit coupling rest on a further run, with no atom moved and the spins started along c. All the others leave it out. In our tests on four compounds of Pb, formation energies lay 0.12 eV per atom below measured enthalpies on average without the coupling, and 0.03 below with it.", "The hull is built from a list of measured and predicted phases of these elements, in the same method. Most of those were relaxed by a learned potential and then loosely by DFT, which in a few left the potential's cell as it was.", "In our tests the cohesive energies of 22 transition metals missed by 0.4 eV per atom on average, and a compound carries its elements' errors in proportion.", "Without spin–orbit coupling, which lowers free atoms of Tl, Pb, Bi and Po, the cohesive energy is too high.", "The states at the Fermi level are averaged over about 0.1 eV.", "A label such as Ti1 counts that element's sites, in the structure's order.", "The formation energy is relative to ω-Ti (lower in r²SCAN than its usual form) and rhombohedral Bi.", "Our list of phases has no other structure of this formula, so none was compared.", "r²SCAN can give a metal moments that are too large, or that the real one lacks, and can choose the wrong order."], "structure": {"cell": {"a": 4.15, "b": 13.269, "c": 4.045}, "sites": [["Ti", "2a", 0, 0, 0], ["Ti", "4i", 0, 0.3243, 0], ["Ti", "4j", 0, 0.1764, 0.5], ["Bi", "2c", 0.5, 0, 0.5]], "relaxed_in": "r²SCAN", "before_relaxation": {"source": "a calculated one from the Alexandria database", "space_group": "Cmmm", "cell": {"a": 4.11, "b": 13.317, "c": 4.056}, "sites": [["Ti", "2a", 0, 0, 0], ["Ti", "4i", 0, 0.3252, 0], ["Ti", "4j", 0, 0.1752, 0.5], ["Bi", "2c", 0.5, 0, 0.5]]}}, "values": {"formation_energy_eV_per_atom": -0.106, "energy_above_hull_meV_per_atom": 19, "cohesive_energy_eV_per_atom": 4.39, "band_gap_eV": 0.0, "states_at_fermi_level_per_eV_per_atom": 0.84, "unenhanced_sommerfeld_coefficient_mJ_per_K2_per_mol_of_atoms": 1.97, "density_g_per_cm3": 6.68, "volume_Å3_per_atom": 18.56, "magnetic_order": "antiferromagnetic", "kind_of_order_is_decided_in_this_method": true, "net_moment_μB_per_formula_unit": 0.0, "formation_energy_with_spin_orbit_eV_per_atom": -0.086, "band_gap_with_spin_orbit_eV": 0.0, "states_at_fermi_level_with_spin_orbit_per_eV_per_atom": 0.84, "dimensions_of_bonding": 3, "is_polar": false, "nearest_neighbours_Å": {"Ti–Ti": 2.82, "Ti–Bi": 2.9}, "neighbours": {"Ti1": "4 Bi at 2.90 Å and 8 Ti (4 at 3.09 and 4 at 3.12 Å) [cuboctahedron]", "Ti2": "10 Ti at 2.82 to 3.12 Å and 2 Bi at 3.09 Å [cuboctahedron]", "Ti3": "10 Ti at 2.82 to 3.09 Å and 2 Bi at 3.13 Å [cuboctahedron]", "Bi": "12 Ti (4 at 2.90, 4 at 3.09 and 4 at 3.13 Å) [cuboctahedron]"}, "lowest_mixture_of_other_formulas": [{"formula": "Ti3Bi", "space_group": "C2/m", "share_of_atoms": 0.667, "formation_energy_eV_per_atom": -0.189, "structure_is_from": "our own calculations"}, {"formula": "Ti", "share_of_atoms": 0.333}], "energy_above_that_mixture_meV_per_atom": 19}, "notes_on_the_results": {"notes": ["The relaxed crystal is itself among the listed phases, one from Alexandria."]}, "run_times": {"relaxation_and_ground_state": ["The learned potential PET-MAD, first guess at the structure, which DFT may not use (6 atoms): 10 s on 4 vCPUs (AMD EPYC).", "r²SCAN single point, 7 runs (6 atoms): from 8 s (400 k-points, light settings) to 26 s (768 k-points, spin-polarised) on 4 vCPUs (AMD EPYC), summing to 1.7 min.", "r²SCAN single point, 7 runs (12 atoms, spin-polarised): from 11 s (200 k-points, light settings) to 18 s (360 k-points) on 16 vCPUs (AMD EPYC), summing to 96 s.", "r²SCAN relaxation, 2 runs (spin-polarised): 15 s (6 atoms, 336 k-points, 8 steps) and 27 s (12 atoms, 168 k-points, 5 steps) on 16 vCPUs (AMD EPYC).", "r²SCAN single point with band energies (12 atoms, 360 k-points, bands at 281 k-points, spin-polarised): 37 s on 16 vCPUs (AMD EPYC).", "r²SCAN single point with density of states (12 atoms, 96 k-points, 768-point k-mesh for the density of states, spin-polarised): 20 s on 16 vCPUs (AMD EPYC).", "r²SCAN+SOC single point with density of states (12 atoms, 96 k-points, 768-point k-mesh for the density of states): 1.8 min on 16 vCPUs (AMD EPYC).", "Together these used 88 vCPU-minutes."]}}